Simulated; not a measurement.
{"formula": "C4H9NaO7", "space_group": "P-1", "property": "Seebeck coefficient against doping and temperature", "of": {"carriers": "holes"}, "method": {"name": "Boltzmann equation at a constant relaxation time, on HSE06's bands with spin–orbit coupling, as our own script fitted them to its levels and r²SCAN's", "program": "The DFT code and BoltzTraP2 26.3.1", "known_error": "In our only tests with gaps over 1 eV in r²SCAN, on three oxides and TiCoSb, whose gaps reach 2.2 eV, it fell short of all 14 measured coefficients, typically by a third."}, "notes": ["BoltzTraP2 interpolated the bands from 152 k-points that symmetry leaves distinct, and misses further points near the edges by about 1 meV.", "Each mass is that of one parabolic band with as many holes and the same conductivity or Seebeck coefficient.", "The values without an axis are for grains of all orientations side by side. In so low a symmetry the axes are the conductivity's principal ones, which are found anew at each doping and temperature.", "While one sign of carrier conducts, the coefficient depends on how the relaxation time changes with energy, and not on its length. The second set of values has scattering in proportion to the density of states, which in doped crystals missed measurements by more, nearly always falling short, and sometimes had the wrong sign.", "The highest power factor is sought among the dopings of 10¹⁷ to 10²¹ per cm³ that give the coefficient the carriers' own sign, and leave the Fermi level within 0.5 eV of the gap.", "Doping only moves the Fermi level in the static crystal's bands, which is crude at 10²¹ per cm³. Phonon drag and polarons are left out, and whether the crystal can be so doped or so heated isn't calculated.", "The remaining notes are on the crystal's structure and ground state.", "The gap in r²SCAN+rVV10 is typically 20 to 30% too narrow, by our tests."], "structure": {"cell": {"a": 5.858, "b": 6.078, "c": 11.143, "alpha": 103.76, "beta": 91.23, "gamma": 99.19}, "sites": [["Na", "2i", 0.2465, 0.4596, 0.0691], ["H", "2i", 0.0928, 0.2479, 0.4947], ["H", "2i", 0.1761, 0.1637, 0.2309], ["H", "2i", 0.1832, 0.8993, 0.0473], ["H", "2i", 0.1801, 0.7894, 0.906], ["H", "2i", 0.2408, 0.3621, 0.8272], ["H", "2i", 0.3644, 0.1642, 0.8366], ["H", "2i", 0.4231, 0.6904, 0.3574], ["H", "2i", 0.432, 0.1593, 0.199], ["H", "2i", 0.4809, 0.2266, 0.4306], ["C", "2i", 0.0571, 0.6888, 0.3503], ["C", "2i", 0.1897, 0.8077, 0.6485], ["C", "2i", 0.2837, 0.7165, 0.4193], ["C", "2i", 0.3385, 0.7643, 0.5413], ["O", "2i", 0.0271, 0.2029, 0.3693], ["O", "2i", 0.0485, 0.6382, 0.2364], ["O", "2i", 0.131, 0.2847, 0.5908], ["O", "2i", 0.1421, 0.7533, 0.9843], ["O", "2i", 0.2781, 0.1572, 0.1621], ["O", "2i", 0.2881, 0.8525, 0.7548], ["O", "2i", 0.3773, 0.3293, 0.8676]], "relaxed_in": "r²SCAN+rVV10", "starting_structure": "a measured one from the Crystallography Open Database"}, "values": {"net_doping_per_cm3": [1e+18, 1e+19, 1e+20, 1e+21], "seebeck_coefficient_microvolt_per_K": {"300 K": [634, 436, 241, 66], "600 K": [712, 513, 316, 124], "900 K": [762, 563, 365, 171]}, "seebeck_coefficient_with_scattering_by_density_of_states_microvolt_per_K": {"300 K": [576, 378, 186, 16], "600 K": [664, 466, 268, 75], "900 K": [718, 520, 321, 124]}, "seebeck_coefficient_by_axis_microvolt_per_K": {"best conducting": {"300 K": [643, 445, 250, 71], "600 K": [713, 515, 317, 120], "900 K": [755, 557, 358, 160]}, "second": {"300 K": [615, 417, 221, 46], "600 K": [701, 503, 306, 121], "900 K": [764, 566, 369, 180]}, "third": {"300 K": [643, 445, 252, 83], "600 K": [736, 538, 341, 156], "900 K": [796, 598, 400, 210]}}, "conductivity_over_relaxation_time_1e18_per_ohm_m_s": {"300 K": [0.0099, 0.099, 0.93, 5.7], "600 K": [0.0049, 0.049, 0.47, 3.5], "900 K": [0.0027, 0.027, 0.27, 2.2]}, "conductivity_over_relaxation_time_by_axis_1e18_per_ohm_m_s": {"best conducting": {"300 K": [0.018, 0.18, 1.7, 12], "600 K": [0.0094, 0.093, 0.91, 6.8], "900 K": [0.0052, 0.052, 0.51, 4.1]}, "second": {"300 K": [0.0094, 0.093, 0.85, 4.2], "600 K": [0.0041, 0.04, 0.39, 2.6], "900 K": [0.0022, 0.022, 0.22, 1.8]}, "third": {"300 K": [0.0023, 0.023, 0.22, 1.5], "600 K": [0.0013, 0.013, 0.12, 0.99], "900 K": [0.00082, 0.0082, 0.081, 0.71]}}, "fermi_level_below_the_valence_band_top_eV": {"300 K": [-0.14, -0.08, -0.01, 0.07], "600 K": [-0.34, -0.22, -0.1, 0.03], "900 K": [-0.57, -0.39, -0.21, -0.03]}, "conductivity_mass_in_electron_masses": {"300 K": [2.8, 2.9, 3.0, 4.9], "600 K": [5.8, 5.8, 6.0, 8.1], "900 K": [10, 10, 11, 13]}, "seebeck_mass_in_electron_masses": {"300 K": [3.0, 3.0, 2.9, 2.3], "600 K": [2.7, 2.7, 2.7, 2.3], "900 K": [2.7, 2.7, 2.6, 2.5]}, "highest_power_factor_over_relaxation_time_1e10_W_per_m_K2_s": {"300 K": 6.0, "600 K": 6.7, "900 K": 6.6}, "doping_at_that_power_factor_per_cm3": {"300 K": 2e+20, "600 K": 4e+20, "900 K": 7e+20}, "seebeck_coefficient_at_that_power_factor_microvolt_per_K": {"300 K": 182, "600 K": 196, "900 K": 196}, "gap_of_these_bands_eV": 4.48}, "ground_state": {"method": "r²SCAN+rVV10", "program": "dft", "energy_above_hull_meV_per_atom": 103, "magnetic_order": "none"}, "notes_on_the_results": {"notes": ["The bands are r²SCAN's, corrected by a fit to HSE06's own levels at 61 k-points. Near the edges the fit misses a point that is left out of it by about 27 meV, on average.", "The bands have a gap of 4.48 eV, against a gap of 3.37 eV in r²SCAN with spin–orbit coupling.", "Within 0.3 eV of their top, the valence bands have maxima at the zone-boundary point k = (0.5, 0, −0.5) (one valley), at a point near k = (−0.42, 0.1, 0.06) (2 valleys, 0.18 eV lower) and at a point near k = (0.31, −0.15, 0.28) (2 valleys, 0.22 eV lower). Here k is in the reciprocal axes of the conventional cell. Near the valence band's top the fit misses one of HSE06's own levels by 82 meV, so a valley there may be only the fit's, and the holes' masses and coefficients may be well off. Valleys with a barrier of under 15 meV between them count as one."]}, "run_times": {"this_property": ["r²SCAN single point, 2 runs (42 atoms): 7 s (30 k-points) and 15 s (108 k-points) on 16 vCPUs (AMD EPYC).", "r²SCAN single point with band energies, 2 runs (42 atoms, 30 k-points): 12 s (bands at 66 k-points) and 13 s (bands at 108 k-points) on 16 vCPUs (AMD EPYC).", "r²SCAN+SOC single point with band energies, 4 runs (42 atoms, 30 k-points): from 26 s (bands at 7 k-points) to 79 s (bands at 55 k-points) on 16 vCPUs (Intel Xeon), summing to 3.8 min.", "Gaussian-process model of a hybrid's correction to the bands, 5 runs: 1 to 3 s each on 4 vCPUs (AMD EPYC), summing to 9 s.", "HSE06+SOC single point with band energies, 5 runs (42 atoms, 12 k-points, light settings): from 79 s (bands at 9 k-points) to 2.5 min (bands at 12 k-points) on 32 vCPUs (Intel Xeon), summing to 9.5 min.", "BoltzTraP2, band interpolation and Boltzmann transport (42 atoms, 19 bands, 152 irreducible k-points): 6 s on 4 vCPUs (AMD EPYC).", "BoltzTraP2, band interpolation and search for valleys (42 atoms, 19 bands, 152 irreducible k-points): 3 s on 4 vCPUs (AMD EPYC).", "Together these used 6.3 vCPU-hours."]}}